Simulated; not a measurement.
{"formula": "V3NiGa4", "space_group": "Pmn2_1", "property": "altermagnetism and spin splitting", "method": {"name": "r²SCAN", "program": "dft", "known_error": "Its classing of a given order agreed with a second analysis for all 137 antiferromagnets in our tests, so it is as sure as the calculated order and structure."}, "notes": ["In the calculated order, spins are opposed in all of the V1–V2 pairs at 2.65 Å and in all of the V2–V2 pairs at 2.78 Å. An element's sites are numbered as they come in the structure. The real crystal's pattern can be another.", "The remaining notes are on the crystal's structure and ground state.", "r²SCAN's large moments on V made several metals' volumes over 5% too large in our tests."], "caution": "The crystal's structure or ground state is in some doubt; see the notes after the results.", "values": {"is_altermagnet": false, "largest_spin_moment_within_a_sphere_μB": 1.56, "best_other_order_less_best_altermagnet_meV_per_magnetic_atom": -28}, "structure": {"cell": {"a": 8.532, "b": 5.255, "c": 4.952}, "sites": [["V", "2a", 0, 0.1714, 0], ["V", "4b", 0.2422, 0.6189, 0.3039], ["Ni", "2a", 0, 0.9046, 0.4571], ["Ga", "2a", 0, 0.3846, 0.5131], ["Ga", "2a", 0, 0.6575, 0.9842], ["Ga", "4b", 0.239, 0.8832, 0.7772]], "relaxed_in": "r²SCAN", "starting_structure": "a calculated one from the Alexandria database"}, "ground_state": {"method": "r²SCAN", "program": "dft", "energy_above_hull_meV_per_atom": 98, "magnetic_order": "antiferromagnetic"}, "notes_on_the_results": {"notes": ["It isn't an altermagnet, since a translation takes one spin's atoms to the other's, which makes the two spins' bands the same at every k-point. Of the orders that were searched, the best altermagnet lies 28 meV per V higher. That compares the best order of each sort on the structure and k-points of the search's rougher runs, and so leaves out what each gains by relaxing.", "The remaining notes are on the crystal's structure and ground state.", "Only some starts reach its moments, and DFT often gives such a metal moments that the real one lacks, so this one's may not be real."]}}